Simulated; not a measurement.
{"formula": "Cs2K2TeO5", "space_group": "P4_2/mnm", "property": "electronic permittivity and Born charges", "method": {"name": "HSE06 perturbation theory, with the ions held, on the structure from r²SCAN", "program": "dft", "known_error": "In our tests of HSE06 on 19 crystals without moments, the electronic permittivity was typically 2% from the measured one, and at worst 35% too low."}, "notes": ["The indices and the reflectance, at normal incidence, hold well below the gap and above the vibrations, and the polarisability is by Clausius and Mossotti's relation. A single permittivity is a mean over directions, and the single index and the reflectance follow from the mean electronic permittivity. The principal indices are listed lowest first, and the birefringence is their spread.", "Tensors have x along a and y in the plane of a and b, and a Born tensor is that of the atom at its site's listed position, with a row for each direction of the field. An element's sites are numbered in the structure's order.", "The structure's stability wasn't tested in HSE06.", "The values leave out spin–orbit coupling.", "The remaining notes are on the crystal's structure and ground state.", "The gap in r²SCAN is typically 20 to 30% too narrow, by our tests."], "values": {"electronic_permittivity": 2.84, "refractive_index": 1.68, "principal_refractive_indices": [1.67, 1.67, 1.714], "birefringence": 0.044, "reflectance_below_the_gap": 0.065, "electronic_polarisability_Å3_per_formula_unit": 18.4, "electronic_permittivity_tensor": [[2.79, 0, 0], [0, 2.79, 0], [0, 0, 2.94]], "born_charges_e": [{"site": "Cs1", "mean": 1.32, "tensor": [[1.31, -0.07, 0], [0.07, 1.31, 0], [0, 0, 1.35]]}, {"site": "Cs2", "mean": 1.46, "tensor": [[1.37, 0.04, 0], [0.04, 1.37, 0], [0, 0, 1.64]]}, {"site": "K", "mean": 1.17, "tensor": [[1.16, -0.08, -0.15], [-0.08, 1.16, -0.15], [-0.1, -0.1, 1.18]]}, {"site": "Te", "mean": 3.8, "tensor": [[3.39, 0.19, 0], [0.19, 3.39, 0], [0, 0, 4.63]]}, {"site": "O1", "mean": -1.78, "tensor": [[-1.9, 0.55, 0], [0.55, -1.9, 0], [0, 0, -1.54]]}, {"site": "O2", "mean": -1.74, "tensor": [[-1.39, -0.27, 0], [-0.41, -2.2, 0], [0, 0, -1.62]]}, {"site": "O3", "mean": -1.83, "tensor": [[-1.46, 0.02, 0], [0.02, -1.46, 0], [-0.01, -0.01, -2.59]]}]}, "structure": {"cell": {"a": 9.178, "c": 9.624}, "sites": [["Cs", "4d", 0, 0.5, 0.25], ["Cs", "4f", 0.165, 0.165, 0], ["K", "8j", 0.3754, 0.3754, 0.2168], ["Te", "4g", 0.3098, 0.6902, 0], ["O", "4g", 0.1655, 0.8345, 0], ["O", "8i", 0.2314, 0.4992, 0], ["O", "8j", 0.1778, 0.1778, 0.3001]], "relaxed_in": "r²SCAN", "starting_structure": "a measured one from the Crystallography Open Database"}, "ground_state": {"method": "r²SCAN", "program": "dft", "energy_above_hull_meV_per_atom": 0, "magnetic_order": "none"}, "run_times": {"this_property": ["HSE06 single point (40 atoms, 8 k-points): 57 s on 16 vCPUs (Intel Xeon).", "HSE06 DFPT permittivity and Born charges with their ground state (40 atoms, 8 k-points, further k-points of its own for the field's response): 2.6 min on 32 vCPUs (Intel Xeon).", "Together these used 98 vCPU-minutes."]}}